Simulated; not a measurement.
{"formula": "NaU3O8", "space_group": "P-62m", "property": "band gap", "method": {"name": "HSE06, without phonons or spin–orbit coupling", "program": "dft", "known_error": "We have no test on such magnets, and in our tests on four magnetic dioxides of actinides HSE06 missed the measured gap by 0.3 eV on average."}, "notes": ["Whether the gap is direct is judged in the zone of the magnetic cell, which is twice as large as the crystal's primitive cell and folds its bands.", "Spin–orbit coupling, which is left out, splits a partly filled f shell, and may change this gap markedly.", "The remaining notes are on the crystal's structure and ground state.", "The ground state's moments on uranium are the spins alone, without the orbital moments that spin–orbit coupling brings. The real moments on uranium, and their order, may be quite different, or they may vanish.", "r²SCAN+U can choose the wrong magnetic order, or give one to a crystal that really has none."], "caution": "The crystal's structure or ground state is in some doubt; see the notes after the results.", "values": {"band_gap_eV": 3.24, "gap_type": "direct", "least_direct_gap_eV": 3.24, "band_gap_with_spin_orbit_eV": null, "sizes_of_the_largest_moments_within_atomic_spheres_μB": {"U": 0.88}}, "structure": {"cell": {"a": 6.904, "c": 4.212}, "sites": [["Na", "1a", 0, 0, 0], ["U", "3g", 0.3596, 0, 0.5], ["O", "2d", "1/3", "2/3", 0.5], ["O", "3f", 0.3439, 0, 0], ["O", "3g", 0.7604, 0, 0.5]], "relaxed_in": "r²SCAN+U (U = 1 eV on uranium)", "starting_structure": "a calculated one from the Materials Project"}, "ground_state": {"method": "r²SCAN+U", "program": "dft", "energy_above_hull_meV_per_atom": 16, "band_gap_eV": 1.87, "band_gap_with_spin_orbit_eV": 1.54, "magnetic_order": "antiferromagnetic"}, "notes_on_the_results": {"notes": ["HSE06 with spin–orbit coupling isn't set up here for magnets. The change that the coupling makes in r²SCAN+U would leave a gap of 2.90 eV, but what it does to this partly filled shell there needn't hold in HSE06.", "The remaining notes are on the crystal's structure and ground state.", "Another structure of this formula, one built by analogy in space group Cmmm, lies 12 meV per atom below the crystal."]}, "run_times": {"this_property": ["HSE06 single point with band energies, 2 runs (24 atoms, 3×3×3 k-mesh, bands at 5 k-points, spin-polarised): 6.6 to 8.4 min each on 16 vCPUs (Intel Xeon).", "PBEsol+U single point, 2 runs (24 atoms, 18 k-points, spin-polarised): 49 s each on 4 vCPUs (Intel Xeon).", "PBEsol+U search for the lowest filling of the orbitals (24 atoms, 18 k-points, spin-polarised, light settings): 3.2 min on 4 vCPUs (Intel Xeon).", "Together these used 4.3 vCPU-hours."]}}